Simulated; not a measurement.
{"formula": "Ag2MgGeTe4", "space_group": "I-42m", "property": "spin–orbit splittings at the band edges", "method": {"name": "r²SCAN with spin–orbit coupling", "program": "dft", "known_error": "In our tests on 11 semiconductors with no atom heavier than tellurium, r²SCAN's split-off energies were typically 5% under the measured ones (in Carrier and Wei, arXiv:cond-mat/0403409), while its gaps are usually too narrow, and its spin splittings have had only one test against measurement (Sakano et al., arXiv:1205.3005)."}, "notes": ["The bands, and so the gap, were made self-consistent with spin–orbit coupling, with no atom moved.", "The remaining notes are on the crystal's structure and ground state.", "The ground state's two gaps alone don't show whether spin–orbit coupling has inverted the bands.", "r²SCAN+rVV10 puts Cu's and Ag's filled d levels too high, so such a compound's gap is typically 0.6 to 1.1 eV too narrow, and can close.", "With spin–orbit coupling a gap in r²SCAN+rVV10 is usually too narrow, unless the bands are inverted, so it needn't be nearer the real one than the gap without."], "caution": "Some of these results are doubtful; see the notes after them.", "values": {"r²SCAN_gap_without_the_coupling_eV": 0.37, "r²SCAN_gap_with_the_coupling_eV": 0.18, "valence_top_at": "Γ", "conduction_bottom_at": "Γ", "valence_spin_splitting_meV": 3, "valence_spin_splitting_coefficient_α_eV_Å": 0.48, "conduction_spin_splitting_meV": 0, "conduction_spin_splitting_coefficient_α_eV_Å": 0.19}, "structure": {"cell": {"a": 6.311, "c": 12.633}, "sites": [["Ag", "4d", 0, 0.5, 0.25], ["Mg", "2a", 0, 0, 0], ["Ge", "2b", 0, 0, 0.5], ["Te", "8i", 0.2353, 0.2353, 0.377]], "relaxed_in": "r²SCAN+rVV10", "starting_structure": "a calculated one, made by putting other elements into a structure from the Materials Project or the Crystallography Open Database and relaxing it with the learned potential PET-OMat"}, "ground_state": {"method": "r²SCAN+rVV10", "program": "dft", "energy_above_hull_meV_per_atom": 37, "magnetic_order": "none"}, "notes_on_the_results": {"notes": ["In so narrow a gap the coupling may have inverted the bands, which this calculation doesn't check.", "r²SCAN's gap with the coupling, 0.18 eV, is well under HSE06's with spin–orbit coupling, 0.57, which can make the spin splittings many times too large.", "Without the coupling, the valence edge at Γ has three levels within 272 meV. With it, the second pair of levels there lies 121 meV lower than the first, and the third 722 meV lower. The closest fit to one threefold level has a split-off energy of 616 meV. That doesn't count as a value, since the coupling may have carried them past the other edge.", "Without the coupling, the conduction edge isn't a threefold level that lies clear of the other bands, so it gets no split-off energy.", "Spins at the valence edge: the band's two branches lie 3.5 meV apart. The edge lies 0.004 Å⁻¹ from Γ, where time reversal makes them meet, and under 1 meV higher than the band there. Near Γ they part by 2αk, with a linear coefficient α of 0.48 eV Å across [0 0 1] and next to nothing along it. The two branches carry next to no spin.", "Spins at the conduction edge: the band's two branches lie within 1 meV of each other. Near Γ they part by 2αk, with a linear coefficient α of 0.19 eV Å across [0 0 1] and next to nothing along it. The spins turn the opposite way to k as k goes round the point, in Dresselhaus's pattern. Their component along any one axis makes up at most 50% of their squared length, with each direction of k weighted by its splitting squared."]}, "run_times": {"this_property": ["r²SCAN single point, 2 runs (8 atoms): 4 s (36 k-points) and 7 s (147 k-points) on 4 vCPUs (AMD EPYC).", "r²SCAN single point with band energies, 4 runs (8 atoms, 5×5×5 k-mesh): from 19 s (bands at 11 k-points) to 30 s (bands at 14 k-points) on 4 vCPUs, summing to 98 s.", "r²SCAN+SOC single point with band energies (8 atoms, 75 k-points, with a search for the band edges): 2.5 min on 16 vCPUs (Intel Xeon).", "Together these used 48 vCPU-minutes."]}}